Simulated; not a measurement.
{"formula": "SrZrO3", "space_group": "Pnma", "property": "quasiparticle band gap", "method": {"name": "G₀W₀ from r²SCAN, without phonons or spin–orbit coupling, but for the values that name the coupling", "program": "dft", "known_error": "In our tests on 47 oxides of early transition metals, G₀W₀ from r²SCAN was nearly always too wide: by 0.3 eV on average against ten band gaps, and by 1.2 against 37 edges of absorption. With Ti, V or Cr that is probably partly because our basis is incomplete."}, "notes": ["For the gap with spin–orbit coupling, each band edge is moved as the coupling moves it in r²SCAN.", "Excitons absorb light below this gap: by some tens of meV in a covalent semiconductor, by up to several tenths of an eV in an oxide, and by 1 to 4 eV where molecular ions or separate groups, such as NO₂⁻ or VO₄³⁻, hold them.", "The DFT code gives the quasiparticle levels, and our own scripts extrapolate them in plane waves and k-points and interpolate them onto a denser mesh of k-points.", "Coordinates of k are in the reciprocal axes of the conventional cell."], "caution": "Some of these results are doubtful; see the notes after them.", "structure": {"cell": {"a": 5.839, "b": 8.209, "c": 5.794}, "sites": [["Sr", "4c", 0.0303, 0.25, 0.4933], ["Zr", "4a", 0, 0, 0], ["O", "4c", 0.4814, 0.25, 0.5744], ["O", "8d", 0.2147, 0.5393, 0.7145]], "relaxed_in": "r²SCAN", "starting_structure": "a measured one from the Crystallography Open Database"}, "values": {"band_gap_eV": 5.9, "gap_type": "indirect, but nearly direct", "valence_top_at": "zone-boundary point k = (0.5, 0, 0.5)", "conduction_bottom_at": "Γ", "least_direct_gap_eV": 5.93, "least_direct_gap_at": "Γ", "numerical_error_eV": 0.08, "quasiparticle_weight_at_valence_top": 0.76, "quasiparticle_weight_at_conduction_bottom": 0.82, "gap_between_the_same_states_in_r²SCAN_eV": 4.29, "gap_between_the_same_states_with_bare_exchange_eV": 14.6, "band_gap_with_spin_orbit_eV": 5.89, "least_direct_gap_with_spin_orbit_eV": 5.93}, "ground_state": {"method": "r²SCAN", "program": "dft", "energy_above_hull_meV_per_atom": 0, "band_gap_eV": 4.29, "magnetic_order": "none"}, "notes_on_the_results": {"notes": ["Other k-points, in another valley or along a flat band, lie so near an edge in energy that whether the gap is direct is too close to tell. Taken at face value, the valence band is 0.01 eV lower at a point near k = (0, 0.08, 0.12) than at the zone-boundary point k = (0.5, 0, 0.5).", "In r²SCAN the valence-band top is at a point near k = (0, 0.08, 0.12), where G₀W₀'s band is too near its own top to tell which is higher.", "On 27 k-points, with the screening and the empty bands cut off at 100 eV, G₀W₀'s gap is an unconverged 5.55 eV. Extrapolating the mesh, from 8 and 27 points, changes that by +0.01 eV. Extrapolating the basis, by runs with harder PAW files and cutoffs of up to 260 eV on a coarser mesh, and by a remainder that is fitted to higher cutoffs in small cells, changes it by +0.35 eV. An edge lies between the mesh's points, where the correction is interpolated. The numerical error is about ±0.08 eV, mostly from the basis.", "Spin–orbit coupling changes r²SCAN's gap by under 0.02 eV."]}, "run_times": {"this_property": ["G₀W₀@r²SCAN quasiparticle energies with their ground state, 4 runs (20 atoms): from 10 s (2 k-points, 711 bands, 100 eV screening cutoff) to 35 s (2 k-points, 1,417 bands, 165 eV screening cutoff) on 4 vCPUs (AMD EPYC), summing to 94 s.", "G₀W₀@r²SCAN quasiparticle energies with their ground state, 2 runs (20 atoms): 41 s (3×3×3 k-mesh, 711 bands, 100 eV screening cutoff) and 66 s (2 k-points, 2,724 bands, 260 eV screening cutoff) on 16 vCPUs (AMD EPYC).", "r²SCAN single point with band energies, 2 runs (20 atoms, 36 k-points): 7 s (bands at 8 k-points) and 9 s (bands at 2 k-points) on 4 vCPUs.", "r²SCAN+SOC single point with band energies (20 atoms, 36 k-points, with a search for the band edges over many further k-points): 16 s on 16 vCPUs (AMD EPYC).", "Together these used 40 vCPU-minutes."]}}